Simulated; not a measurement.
{"formula": "Y2Cu3AuGa4", "space_group": "P-4m2", "property": "optical response and colour of a metal", "method": {"name": "r²SCAN", "program": "dft", "known_error": "In our tests on 21 metals, its reflectance near 633 nm missed the measured one by 4 percentage points in the median, but by 19 to 28 in copper, TiN and AuAl₂, and in an earlier test by 38 in VN."}, "notes": ["The spectrum is that of independent particles, without local fields or spin–orbit coupling. The free electrons' damping isn't calculated, but taken as 0.1 eV. The transitions between bands are smeared by 0.1 eV, and their lifetimes, which would smooth peaks and dips, are left out.", "A reflectance is a flat surface's at normal incidence, and the colour is that of its mirror reflection in daylight. They and ε are means over polarisations. The film is free-standing and has that mean ε, and the sunlight is AM1.5G. The sphere is far smaller than the wavelength, and a value for a range is a mean over photon energy.", "r²SCAN puts the filled d bands of Cu too high, so any transitions from them begin too low, in a true metal by some tenths of an eV.", "The lowest plasmon is taken as the first energy at which ε₁ rises through zero with an ε₂ under 2, or under 5 if that zero is sharp. The strongest peak of energy loss can lie far higher. Over 8 eV ε₁ often grazes zero, so the plasmon can be many eV wide, and another zero could have counted. Its energy hasn't been tested against measurement."], "values": {"unscreened_plasma_energy_of_free_electrons_eV": 5.88, "least_unscreened_plasma_energy_over_polarisations_eV": 5.52, "polarisation_of_plasmon_and_onset": "none, as they are those of the mean ε", "lowest_plasmon_eV": 13.87, "interband_onset_eV": null, "reflectance_percent": {"450 nm": 47, "550 nm": 51, "633 nm": 66, "650 nm": 68}, "permittivity_at_633_nm": {"ε1": -9.3, "ε2": 11}, "interband_ε2": {"0.5 eV": 44, "0.75 eV": 37, "1 eV": 28, "1.25 eV": 21, "1.5 eV": 19, "2 eV": 10, "3 eV": 8.5, "5 eV": 8.5}, "plasmonic_quality_−ε1/ε2_at_633_nm": 0.83, "colour_CIELAB": {"L*": 78, "a*": 8, "b*": 7, "C*": 11}, "sunlight_absorbed_by_an_opaque_piece_percent": 35, "daylight_through_a_10_nm_film_percent": 38, "width_of_hyperbolic_range_eV": 0.0, "absorption_of_a_small_sphere_in_water_um2_per_um3": {"400 to 700 nm": 24, "700 to 1350 nm": 4.7}, "mean_interband_ε2_from_800_to_2500_nm": 28}, "structure": {"cell": {"a": 4.13, "c": 10.207}, "sites": [["Y", "2g", 0, 0.5, 0.2552], ["Cu", "1a", 0, 0, 0], ["Cu", "2g", 0, 0.5, 0.6279], ["Au", "1b", 0.5, 0.5, 0], ["Ga", "1c", 0.5, 0.5, 0.5], ["Ga", "1d", 0, 0, 0.5], ["Ga", "2g", 0, 0.5, 0.8575]], "relaxed_in": "r²SCAN", "starting_structure": "a calculated one from the Alexandria database"}, "ground_state": {"method": "r²SCAN", "program": "dft", "energy_above_hull_meV_per_atom": 30, "magnetic_order": "none"}, "notes_on_the_results": {"notes": ["The free electrons' plasma energy is 5.88 eV (6.1 across c and 5.5 along c). The mean ε₁ first rises through zero at 3.09 eV, but with an ε₂ of 8.6 that is too damped to count as a plasmon. The lowest zero that is sharp, or has little loss, is the plasmon at 13.87 eV.", "Up to 8 eV, the mean ε₂ of the transitions between bands has a local peak of 11 at 3.8 eV. It is already over 1 at 0.3 eV, the lowest energy that is looked at, so no onset is given. A clear window, in which it stays under 1 just above the plasmon, is looked for only where the plasmon lies under 5 eV.", "At 633 nm, depending on the polarisation, it reflects 65% across c and 69% along c, a contrast of 4 points.", "The absorption of a small sphere of it in water has no strong, clear peak between 0.5 and 5 eV, but rises to 63 μm² per μm³ by 5 eV. The sphere's plasmon needs ε₁ near −3.5 and a small ε₂.", "From 2.46 eV to 3.28 eV, ε₁ is negative for one polarisation and positive for another. But to count as hyperbolic it has to be larger in size than ε₂ in both, and no such range is 0.05 eV wide. Within that stretch it comes nearest at 2.88 eV, where ε is −3.2 + 8.9i across c and 2.4 + 9.0i along c."]}, "run_times": {"this_property": ["r²SCAN single point with independent-particle optics (10 atoms, 384 k-points, 192-point k-mesh for the optics, 140 bands, k·p interpolation between the k-points): 1.8 min on 4 vCPUs (AMD EPYC)."]}}